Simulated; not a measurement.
{"formula": "C13H16O4", "space_group": "P-1", "property": "relaxed structure and formation energy", "method": {"name": "r²SCAN+rVV10", "program": "dft", "known_error": "On molecular and organic crystals with hydrogen in our tests, none with a Hubbard U, it put 14 formation energies 0.1 eV per atom below their measured enthalpies, and made volumes 5% too small, on average. Its competing phases and elements may have used any of our builds. Put on one zero, their energies agreed within 0.13 meV per atom in nine of ten, but about one magnetic run in fifty ended in another state."}, "notes": ["The hull is built from a list of measured and predicted phases of these elements, in the same method. Most of those were relaxed by a learned potential and then loosely by DFT, which in a few left the potential's cell as it was.", "The formation energy leaves out zero-point energy, which matters with so much hydrogen.", "The cohesive energy is relative to free atoms, and not to free molecules.", "An organic compound can lie far above the hull and still keep, since its bonds change only over high barriers.", "The groups are judged by their atoms' distances, and leave out bonds to metals.", "A label such as C1 counts that element's sites, in the structure's order.", "The formation energy is relative to graphite, H₂ molecules and O₂ molecules.", "Our list of phases has no other structure of this formula, so none was compared.", "In a crystal of molecules, the gap in r²SCAN+rVV10 was typically 35 to 45% narrower than by G₀W₀ in our tests."], "structure": {"cell": {"a": 7.465, "b": 8.074, "c": 10.933, "alpha": 104.93, "beta": 97.76, "gamma": 113.43}, "sites": [["C", "2i", 0.0395, 0.2475, 0.2606], ["C", "2i", 0.0339, 0.2959, 0.9382], ["C", "2i", 0.0181, 0.3411, 0.6792], ["C", "2i", 0.0334, 0.7933, 0.8752], ["C", "2i", 0.0745, 0.8692, 0.678], ["C", "2i", 0.2087, 0.4378, 0.9093], ["C", "2i", 0.2032, 0.4618, 0.7928], ["C", "2i", 0.2216, 0.9479, 0.9455], ["C", "2i", 0.2642, 0.0243, 0.7486], ["C", "2i", 0.3368, 0.0619, 0.8821], ["C", "2i", 0.382, 0.6027, 0.7658], ["C", "2i", 0.392, 0.1455, 0.6841], ["C", "2i", 0.4289, 0.1866, 0.4806], ["H", "2i", -0.0013, 0.1473, 0.8825], ["H", "2i", -0.0105, 0.5852, 0.3909], ["H", "2i", 0.0158, 0.837, 0.5743], ["H", "2i", 0.0218, 0.2076, 0.6267], ["H", "2i", 0.1222, 0.6996, 0.2905], ["H", "2i", 0.1042, 0.6863, 0.0838], ["H", "2i", 0.2743, 0.4827, 0.2815], ["H", "2i", 0.2795, 0.9784, 0.0492], ["H", "2i", 0.346, 0.5186, 0.9898], ["H", "2i", 0.3535, 0.7209, 0.7525], ["H", "2i", 0.3501, 0.1004, 0.3779], ["H", "2i", 0.408, 0.5348, 0.6742], ["H", "2i", 0.4186, 0.8008, 0.4953], ["H", "2i", 0.4842, 0.1804, 0.9358], ["H", "2i", 0.4367, 0.3289, 0.5006], ["H", "2i", 0.5205, 0.6615, 0.8443], ["O", "2i", 0.0929, 0.3276, 0.0758], ["O", "2i", 0.2192, 0.3986, 0.3314], ["O", "2i", 0.3083, 0.0864, 0.5544], ["O", "2i", 0.4419, 0.7172, 0.2599]], "relaxed_in": "r²SCAN+rVV10", "before_relaxation": {"source": "a measured one from the Crystallography Open Database", "space_group": "P-1", "cell": {"a": 7.84, "b": 8.39, "c": 11.099, "alpha": 100.65, "beta": 98.77, "gamma": 115.46}, "sites": [["C", "2i", 0.0208, 0.2311, 0.2451], ["C", "2i", 0.0269, 0.2902, 0.9293], ["C", "2i", 0.0315, 0.341, 0.6727], ["C", "2i", 0.0448, 0.8051, 0.8861], ["C", "2i", 0.0924, 0.882, 0.6916], ["C", "2i", 0.1952, 0.4336, 0.8993], ["C", "2i", 0.1993, 0.4589, 0.7858], ["C", "2i", 0.2253, 0.9535, 0.9517], ["C", "2i", 0.2748, 0.0316, 0.758], ["C", "2i", 0.3388, 0.0657, 0.8873], ["C", "2i", 0.3751, 0.6067, 0.7632], ["C", "2i", 0.4029, 0.1533, 0.6926], ["C", "2i", 0.4408, 0.2049, 0.4936], ["H", "2i", 0.0003, 0.1684, 0.8831], ["H", "2i", 0.0138, 0.584, 0.3632], ["H", "2i", 0.0474, 0.859, 0.6045], ["H", "2i", 0.0724, 0.2793, 0.6108], ["H", "2i", 0.0725, 0.7484, 0.3026], ["H", "2i", 0.0895, 0.6964, 0.0942], ["H", "2i", 0.231, 0.443, 0.263], ["H", "2i", 0.2702, 0.9776, 0.0389], ["H", "2i", 0.3061, 0.5114, 0.9658], ["H", "2i", 0.3387, 0.6889, 0.7301], ["H", "2i", 0.3697, 0.1542, 0.4056], ["H", "2i", 0.4242, 0.5518, 0.7032], ["H", "2i", 0.4384, 0.8009, 0.496], ["H", "2i", 0.4597, 0.1654, 0.9318], ["H", "2i", 0.4681, 0.3308, 0.5216], ["H", "2i", 0.4748, 0.6741, 0.8418], ["O", "2i", 0.0809, 0.3157, 0.063], ["O", "2i", 0.1956, 0.3779, 0.3122], ["O", "2i", 0.3251, 0.1009, 0.5679], ["O", "2i", 0.4388, 0.716, 0.2549]]}}, "values": {"formation_energy_eV_per_atom": -0.28, "energy_above_hull_meV_per_atom": 186, "cohesive_energy_eV_per_atom": 4.79, "band_gap_eV": 2.91, "gap_is_direct": false, "least_direct_gap_eV": 2.93, "density_g_per_cm3": 1.39, "volume_Å3_per_atom": 8.53, "magnetic_order": "none", "covalent_groups_of_non_metals_per_formula_unit": {"C13H16O4": 1}, "dimensions_of_bonding": 0, "is_polar": false, "nearest_neighbours_Å": {"H–O": 0.98, "C–H": 1.08, "C–O": 1.22, "C–C": 1.33}, "neighbours": {"C1 and C4": "1 O at 1.34 to 1.35 Å and 2 C at 1.38 to 1.41 Å", "C2": "2 H at 1.10 Å (108° apart), 1 O at 1.43 Å and 1 C at 1.49 Å (O–C–C 107°)", "C3 and C11": "3 H at 1.09 to 1.10 Å and 1 C at 1.49 to 1.50 Å", "C5, C6, C8 and C10": "1 H at 1.08 to 1.09 Å and 2 C at 1.33 to 1.49 Å (C–C–C 120 to 124°)", "C7 and C9": "3 C at 1.33 to 1.50 Å", "C12": "2 O at 1.22 and 1.34 Å and 1 C at 1.47 Å", "C13": "3 H at 1.09 Å and 1 O at 1.44 Å", "H1, H2, H3, H4, H5, H6, H8, H9, H10, H11, H12, H13, H14, H15 and H16": "1 C at 1.08 to 1.10 Å", "H7": "1 O at 0.98 Å, facing 1 O at 1.91 Å (O–H···O 155°)", "O1 and O3": "2 C at 1.34 to 1.44 Å (117 to 118° apart)", "O2": "1 H at 0.98 Å and 1 C at 1.35 Å", "O4": "1 C at 1.22 Å"}, "lowest_mixture_of_other_formulas": [{"formula": "H2O", "space_group": "R-3", "share_of_atoms": 0.364, "formation_energy_eV_per_atom": -1.067, "structure_is_from": "the Materials Project"}, {"formula": "C", "share_of_atoms": 0.333}, {"formula": "CH4", "space_group": "I-43m", "share_of_atoms": 0.303, "formation_energy_eV_per_atom": -0.258, "structure_is_from": "the Materials Project"}], "energy_above_that_mixture_meV_per_atom": 186}, "measured": ["Measured at 291 K: a = 7.840 Å, b = 8.390 Å, c = 11.099 Å, α = 100.65°, β = 98.77° and γ = 115.46° (Wei et al., Acta Crystallographica E, 2009; COD 2221496). The relaxed volume is 10.0% smaller. In the measured cell, the relaxed fractional coordinates put every atom but H within 0.24 Å of its measured place, and every H within 0.69 Å. A measured place of H is often rough, above all where it was found with X-rays, which hardly see H and put it too near the atom that it is bonded to."], "notes_on_the_results": {"notes": ["DFT reaches this structure both by itself and after a learned potential has taken the relaxation's first steps. No distortion of lower symmetry was looked for, except any that an order of spins or orbitals brings, so the crystal may be unstable against one.", "Its volume ends 10% smaller than in the measured structure from which it began. The calculation leaves out thermal and zero-point expansion.", "The strongest bonds, judged by their lengths, form separate C₁₃H₁₆O₄ groups, and the shortest contact between those is H–O at 1.91 Å. Between atoms other than H it is O–O at 2.82 Å.", "No moments survive from a start with parallel spins.", "The band gap is indirect, from the zone-boundary point k = (0, 0.5, −0.5) to Γ. The least direct gap lies at the zone-boundary point k = (0, 0.5, 0). Here k is in the reciprocal axes of the conventional cell."]}, "run_times": {"relaxation_and_ground_state": ["The learned potential PET-MAD, first guess at the structure, which DFT may not use (66 atoms): 60 s on 4 vCPUs (Intel Xeon).", "r²SCAN+rVV10 single point, 2 runs (66 atoms, 18 k-points, spin-polarised): 16 s each on 16 vCPUs (AMD EPYC).", "r²SCAN+rVV10 relaxation, 5 runs (66 atoms): from 9 s (18 k-points, 2 steps) to 35 s (18 k-points, 14 steps) on 16 vCPUs (AMD EPYC), summing to 1.8 min.", "r²SCAN+rVV10 single point with band energies, 3 runs (66 atoms, 18 k-points): from 13 s (bands at 30 k-points) to 31 s (bands at 93 k-points) on 16 vCPUs (AMD EPYC), summing to 62 s.", "Together these used 57 vCPU-minutes."]}}